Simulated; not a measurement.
{"material": "amorphous Ge₄₃Sb₁₈Te₃₉", "family": "selector and phase-change alloys", "design": {"base": "Ge", "second": "Sb", "second_percent": 18, "third": "Te", "third_percent": 39, "fourth": null, "fourth_percent": 0}, "nominal_atomic_percent": {"Ge": 43.0, "Sb": 18.0, "Te": 39.0}, "method": "One cell of this glass, which learned potentials quenched from the melt and DFT then relaxed. One cell's values scatter about the glass's. The melts were cooled under a load, which was chosen to bring six trial glasses near their measured densities. So fast a quench leaves more disorder than a real glass has, and the composition may really crystallise or unmix. The cells were relaxed in r²SCAN+rVV10 at one k-point, without spin, first by VASP and then more tightly by our DFT code, which moved this cell's atoms by up to 0.05 Å. The density, the neighbours, the spectrum and HSE06's levels are our DFT code's, of the cells as it left them. The moduli, the formation energy and any dielectric constant are VASP's, of the cells as VASP had left them. A cell counts as relaxed if no force is over 0.15 eV/Å. A learned potential proposes how the ions follow a strain or a field, and directions in which it slides are pinned. That can leave one cell's modulus a fifth too high. The moduli are Voigt's averages, an upper bound. Neighbours are counted within 0.4 Å of the sum of their covalent radii but not across four-membered rings, and their means are over the atoms. The mean bond length averages each kind of bond's median. The formation energy is from the elements' crystals and molecules, whose runs had their own cutoff and k-meshes, with no correction. The electrons' responses are plain r²SCAN's. The spectrum is our DFT code's, of independent electrons on a 2×2×2 mesh, with the empty bands raised by HSE06's shift. Tauc's line is fitted where α is 100,000 to 400,000 per cm. The index is at 1550 nm, from that spectrum alone. The index leaves out the defects' absorption, below the Tauc gap or under 0.25 eV in r²SCAN. A nearly gapless cell's index can be a fifth from the others'. In plain r²SCAN this cell's gap is 0.30 eV at Γ, but it has none on the spectrum's mesh, so a gap at Γ overstates its band gap.", "check_against_measurements": {"summary": "Against measurements on chalcogenide films and glasses, this method's mean error, and its root-mean-square error in a change, were: density 3% low and 4% (32 cases, and 1 with no value); Young's modulus 14% low and 20% (32 cases); index 7% high and 11% (18 cases); dielectric constant κ 4% high and 24% (8 cases, and 2 with no value); Tauc gap 22% low and 29% (27 cases). Over amorphous materials of all sorts, they were 1% high and 2% for 50 bond lengths, and 1% high and 13% for 53 coordination numbers. Between like materials the Tauc gap did no better than predicting no change. There were too few cases to judge dielectric constant κ. No formation energy or thermal conductivity was compared. The check didn't have our DFT code's relaxation, spectra and levels, so the errors with those are untested.", "properties": {"density": {"bar": "met", "least_change_taken_as_resolved": "10%"}, "Young's modulus": {"bar": "missed, with an error in a change of 20%, against a bar of 13% and 44% for predicting no change", "least_change_taken_as_resolved": "22%"}, "refractive index": {"bar": "missed, with an error in a change of 11%, against a bar of 3.5% and 22% for predicting no change", "least_change_taken_as_resolved": "13%"}, "mean bond length": {"bar": "missed, with an error in a change of 2.7% among films, against a bar of 2% and 22% for predicting no change", "least_change_taken_as_resolved": "4%"}, "mean coordination number": {"bar": "missed, with an error in a change of 13% (15% among films), against a bar of 10% and 69% for predicting no change", "least_change_taken_as_resolved": "17%"}}, "failed": {"Tauc gap, between like materials": "an error in a change of 29%, against a bar of 9% and 24% for predicting no change"}}, "atoms_in_the_cell": {"Ge": 43, "Sb": 18, "Te": 39}, "density_g_per_cm3": 5.726, "youngs_modulus_gpa": null, "mean_coordination": 3.02, "mean_bond_length_angstrom": 2.684, "formation_energy_ev_per_atom": 0.085, "refractive_index": 5.164, "tauc_gap_ev": 0.286, "bulk_modulus_gpa": null, "shear_modulus_gpa": null, "hse06_gap_between_levels_at_gamma_ev": 0.478, "failures": ["It gave no response to a field. As VASP had left it, its gap in r²SCAN is under 0.25 eV, which is too narrow for a finite field."], "structure_from_the_learned_potential": {"cubic_cell_side_angstrom": 14.398, "positions_angstrom": {"Ge": [[4.694, 0.956, 9.834], [2.32, 13.579, 7.175], [3.792, 1.721, 13.937], [10.63, 4.773, 13.097], [12.484, 1.815, 2.924], [9.362, 10.484, 0.404], [3.551, 10.173, 11.633], [1.985, 6.22, 11.729], [12.773, 6.014, 12.8], [1.563, 6.376, 5.88], [3.541, 3.779, 3.088], [13.335, 9.103, 10.184], [13.189, 5.796, 8.762], [8.907, 9.747, 5.214], [10.906, 13.559, 5.498], [8.378, 13.024, 8.24], [7.371, 5.959, 0.549], [9.321, 4.242, 7.816], [5.742, 3.935, 12.158], [6.224, 1.621, 7.896], [4.769, 13.945, 13.251], [10.189, 0.418, 7.984], [7.282, 7.866, 6.143], [14.088, 6.842, 10.876], [13.185, 12.072, 1.395], [7.283, 9.914, 1.694], [6.065, 7.361, 10.954], [14.288, 9.735, 13.256], [3.868, 4.862, 8.858], [10.341, 8.663, 13.381], [10.582, 2.529, 4.687], [3.635, 5.806, 4.581], [13.711, 13.443, 9.521], [10.086, 12.808, 3.202], [5.991, 12.834, 0.632], [4.976, 10.581, 1.022], [10.093, 8.081, 8.673], [2.319, 1.774, 3.93], [3.082, 13.392, 9.636], [5.214, 2.74, 1.449], [11.1, 10.912, 2.072], [7.761, 3.668, 1.482], [2.464, 14.036, 2.562]], "Sb": [[5.325, 5.629, 6.633], [1.22, 11.111, 0.919], [8.625, 4.421, 4.279], [6.256, 3.141, 5.579], [1.875, 8.775, 7.036], [4.007, 8.087, 3.113], [13.877, 4.805, 2.61], [0.515, 10.513, 5.1], [10.76, 2.337, 11.901], [6.611, 0.001, 11.391], [7.194, 11.798, 10.33], [11.735, 1.233, 0.098], [4.485, 9.395, 5.678], [3.451, 2.822, 11.414], [9.314, 0.354, 1.471], [8.483, 12.864, 13.874], [13.345, 3.147, 10.797], [8.734, 6.626, 12.7]], "Te": [[6.738, 4.934, 9.968], [14.067, 13.647, 6.947], [5.314, 0.269, 2.601], [3.175, 1.569, 6.409], [2.033, 5.208, 1.488], [13.587, 6.568, 4.809], [1.248, 4.649, 7.792], [7.612, 2.542, 13.402], [7.369, 8.653, 8.758], [2.099, 8.249, 13.499], [7.167, 7.473, 2.757], [0.004, 2.829, 4.626], [12.584, 7.905, 0.282], [10.054, 11.331, 7.018], [1.052, 8.95, 2.791], [14.382, 4.012, 13.353], [13.019, 8.369, 7.652], [12.527, 13.041, 13.489], [10.47, 5.658, 9.831], [6.278, 13.617, 6.759], [2.66, 12.629, 12.527], [10.848, 9.731, 10.956], [8.681, 0.782, 5.201], [3.023, 11.903, 5.027], [7.682, 11.613, 3.751], [13.577, 13.723, 3.393], [11.083, 9.034, 3.847], [4.994, 5.885, 13.76], [0.662, 0.891, 10.822], [9.67, 6.491, 6.028], [11.253, 13.646, 10.25], [8.469, 1.922, 9.373], [1.472, 1.102, 0.532], [10.575, 4.269, 1.261], [11.652, 3.134, 7.027], [5.895, 10.02, 12.98], [3.532, 7.391, 9.733], [0.564, 11.169, 10.135], [4.659, 11.265, 9.137]]}}, "structure_relaxed_by_dft": {"cubic_cell_side_angstrom": 14.397, "positions_angstrom": {"Ge": [[4.829, 1.03, 9.898], [2.256, 13.451, 7.275], [3.893, 1.672, 13.912], [10.608, 4.753, 13.142], [12.404, 1.689, 2.987], [9.394, 10.467, 0.42], [3.42, 10.075, 11.639], [1.929, 6.153, 11.639], [12.78, 5.953, 12.797], [1.574, 6.392, 5.859], [3.618, 3.719, 3.258], [13.292, 9.072, 10.249], [13.086, 5.919, 8.551], [9.02, 9.794, 5.272], [10.945, 13.676, 5.432], [8.388, 13.005, 8.273], [7.292, 6.142, 0.478], [9.279, 4.364, 7.87], [5.665, 4.025, 12.154], [6.313, 1.71, 7.948], [4.888, 13.928, 13.218], [10.181, 0.474, 8.004], [7.335, 7.871, 6.007], [14.038, 6.746, 10.778], [13.242, 12.018, 1.339], [7.324, 9.967, 1.759], [5.981, 7.467, 10.833], [14.23, 9.612, 13.206], [3.804, 4.825, 8.822], [10.315, 8.611, 13.416], [10.564, 2.591, 4.773], [3.661, 5.854, 4.599], [13.611, 13.357, 9.599], [10.121, 12.844, 3.189], [6.041, 12.835, 0.661], [4.978, 10.636, 1.174], [10.107, 8.317, 8.682], [2.329, 1.695, 4.035], [3.37, 13.386, 9.652], [5.2, 2.653, 1.531], [11.129, 10.942, 2.06], [7.627, 3.837, 1.3], [2.338, 13.988, 2.542]], "Sb": [[5.321, 5.696, 6.675], [1.22, 11.041, 0.744], [8.464, 4.341, 4.283], [6.129, 3.194, 5.638], [1.952, 8.835, 6.967], [4.052, 8.08, 3.039], [13.881, 4.742, 2.615], [0.509, 10.487, 5.008], [10.734, 2.297, 11.943], [6.752, 14.302, 11.375], [7.28, 11.64, 10.325], [11.847, 1.191, 0.082], [4.534, 9.497, 5.561], [3.419, 2.784, 11.435], [9.355, 0.363, 1.451], [8.54, 12.832, 13.88], [13.293, 3.113, 10.804], [8.72, 6.608, 12.618]], "Te": [[6.762, 5.036, 10.041], [13.992, 13.44, 7.009], [5.51, 0.272, 2.648], [2.933, 1.506, 6.606], [2.055, 5.057, 1.551], [13.624, 6.626, 4.701], [1.287, 4.604, 7.741], [7.484, 2.528, 13.342], [7.35, 8.629, 8.672], [2.023, 8.097, 13.476], [7.225, 7.501, 2.782], [14.368, 2.787, 4.608], [12.575, 7.819, 0.299], [10.197, 11.477, 6.964], [1.115, 8.932, 2.685], [0.019, 3.957, 13.345], [13.019, 8.551, 7.663], [12.535, 13.009, 13.425], [10.531, 5.89, 9.783], [6.171, 13.641, 6.94], [2.71, 12.739, 12.329], [10.803, 9.817, 11.049], [8.694, 0.814, 5.317], [3.029, 11.885, 4.967], [7.758, 11.654, 3.819], [13.834, 13.697, 3.282], [11.079, 9.005, 3.765], [4.905, 5.934, 13.789], [0.594, 0.859, 10.782], [9.628, 6.45, 5.864], [11.151, 13.594, 10.302], [8.536, 2.045, 9.418], [1.541, 1.132, 0.519], [10.386, 4.258, 1.324], [11.631, 3.19, 7.148], [5.721, 9.948, 13.096], [3.489, 7.414, 9.615], [0.515, 11.148, 10.352], [4.742, 11.154, 9.193]]}}, "structure_as_vasp_had_left_it": {"cubic_cell_side_angstrom": 14.416, "positions_angstrom": {"Ge": [[4.84, 1.024, 9.914], [2.27, 13.469, 7.279], [3.902, 1.67, 13.935], [10.62, 4.749, 13.158], [12.406, 1.673, 3.003], [9.41, 10.476, 0.419], [3.423, 10.083, 11.659], [1.928, 6.159, 11.648], [12.792, 5.954, 12.808], [1.585, 6.413, 5.855], [3.612, 3.732, 3.257], [13.305, 9.086, 10.258], [13.11, 5.944, 8.547], [9.039, 9.798, 5.285], [10.968, 13.685, 5.441], [8.402, 13.025, 8.3], [7.295, 6.147, 0.467], [9.291, 4.386, 7.896], [5.662, 4.03, 12.168], [6.328, 1.722, 7.971], [4.904, 13.944, 13.238], [10.206, 0.482, 8.014], [7.343, 7.882, 6.011], [14.053, 6.759, 10.789], [13.263, 12.038, 1.341], [7.337, 9.98, 1.762], [5.979, 7.48, 10.849], [14.242, 9.631, 13.223], [3.803, 4.836, 8.833], [10.324, 8.609, 13.434], [10.568, 2.593, 4.791], [3.674, 5.87, 4.592], [13.641, 13.367, 9.616], [10.14, 12.85, 3.198], [6.055, 12.849, 0.668], [4.987, 10.648, 1.184], [10.123, 8.349, 8.697], [2.329, 1.706, 4.045], [3.382, 13.394, 9.662], [5.2, 2.657, 1.537], [11.151, 10.949, 2.06], [7.623, 3.837, 1.288], [2.369, 14.011, 2.556]], "Sb": [[5.325, 5.707, 6.682], [1.229, 11.067, 0.737], [8.456, 4.333, 4.294], [6.115, 3.187, 5.652], [1.977, 8.862, 6.963], [4.072, 8.098, 3.026], [13.886, 4.766, 2.609], [0.52, 10.51, 5.001], [10.751, 2.29, 11.964], [6.774, 14.31, 11.389], [7.287, 11.637, 10.342], [11.864, 1.206, 0.1], [4.562, 9.514, 5.557], [3.415, 2.778, 11.453], [9.367, 0.366, 1.471], [8.559, 12.854, 13.903], [13.307, 3.121, 10.809], [8.729, 6.602, 12.615]], "Te": [[6.754, 5.042, 10.048], [14.019, 13.411, 7.022], [5.504, 0.272, 2.66], [2.906, 1.525, 6.628], [2.048, 5.074, 1.547], [13.647, 6.648, 4.703], [1.279, 4.623, 7.737], [7.491, 2.529, 13.348], [7.359, 8.64, 8.683], [2.017, 8.103, 13.492], [7.232, 7.506, 2.78], [14.376, 2.797, 4.601], [12.585, 7.814, 0.3], [10.21, 11.489, 6.981], [1.125, 8.949, 2.675], [0.032, 3.965, 13.35], [13.044, 8.591, 7.665], [12.549, 13.041, 13.449], [10.556, 5.918, 9.804], [6.167, 13.663, 6.975], [2.723, 12.753, 12.355], [10.817, 9.839, 11.073], [8.703, 0.798, 5.336], [3.048, 11.912, 4.964], [7.771, 11.663, 3.832], [13.859, 13.71, 3.293], [11.093, 9.005, 3.765], [4.899, 5.946, 13.8], [0.606, 0.872, 10.767], [9.635, 6.443, 5.854], [11.178, 13.6, 10.316], [8.557, 2.052, 9.441], [1.548, 1.132, 0.529], [10.387, 4.256, 1.329], [11.643, 3.195, 7.169], [5.731, 9.957, 13.121], [3.485, 7.433, 9.621], [0.515, 11.156, 10.408], [4.743, 11.154, 9.202]]}}, "notes_on_the_results": {"why_null": "Values of youngs_modulus_gpa, bulk_modulus_gpa and shear_modulus_gpa that aren't known to be sound are left out."}, "run_times": ["melt and quench on a learned NEP in LAMMPS, and an anneal on PET-MAD-S 1.6, 6 runs (100 atoms): 1,069 to 1,097 s each on 4 vCPUs (AMD EPYC).", "r²SCAN+rVV10 relaxation in our DFT code, 6 runs (100 atoms): 68 to 133 s each on 8 vCPUs (AMD EPYC, Intel Xeon).", "r²SCAN optical spectrum and HSE06 levels in our DFT code, 6 runs (100 atoms): 110 to 172 s each on 16 vCPUs (AMD EPYC, Intel Xeon)."]}